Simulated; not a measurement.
{"formula": "MgCoZn11", "space_group": "C2/m", "property": "orbital make-up of the electronic states", "method": {"name": "r²SCAN, with Löwdin's projections of the states", "program": "our DFT code", "known_error": "In our tests on 61 crystals, our DFT code and VASP agreed within 0.05 eV on a centre and 1 point on a share nine times in ten, but another choice of orbitals often changes a share by 10 to 60% of itself, and typically moves a centre by 0.1 eV, or by 0.3 for an early metal's d and 0.7 for a metal's p."}, "notes": ["Our DFT code projects the states on free atoms' orbitals, made orthogonal by Löwdin's method, and our own script averages over energy, so counts and shares are approximate.", "A shell's centre is the mean energy of the middle 80% of its filled states, over all its element's atoms, and its marks are the means around their 10% and 90% points. Its count includes its share of the bonds, so a formally empty shell has one too.", "In our tests against measurement (in arXiv:1505.05245 and arXiv:2007.11150), r²SCAN put the d states of Zn and Cd 1.6 to 3.2 eV too high.", "Energies are from the Fermi level, and states are counted down to −12 eV, or −17 for Zn 3d. A shell may have gaps between its marks, so its centre is a mean and needn't be a level. Weight in a distant band can pull a mark far out, and the centre too.", "Densities of states are of both spins, and are converged to about 5%, except beside narrow peaks and in dips. Those at the Fermi level are averaged over about 0.1 eV, so beside a steep edge they take in its tail.", "The remaining notes are on the crystal's structure and ground state.", "r²SCAN puts the magnetic metals Cr, Fe and Co too low in energy beside many of their compounds, so one that has been made can seem unstable, most of all where that element is among its competing phases."], "caution": "Some of these results are doubtful; see the notes after them.", "structure": {"cell": {"a": 5.025, "b": 12.459, "c": 6.469, "beta": 111.61}, "sites": [["Mg", "2a", 0, 0, 0], ["Co", "2c", 0, 0, 0.5], ["Zn", "2d", 0, 0.5, 0.5], ["Zn", "4e", 0.25, 0.25, 0], ["Zn", "8j", 0.1199, 0.3933, 0.2177], ["Zn", "8j", 0.1588, 0.1691, 0.3558]], "relaxed_in": "r²SCAN", "starting_structure": "a calculated one from the Alexandria database"}, "values": {"filled_shells": {"Co 3d": {"electrons_per_atom": 8.3, "centre_eV": -1.57, "lower_mark_eV": -3.2, "upper_mark_eV": -0.5}, "Zn 3d": {"electrons_per_atom": 10.0, "centre_eV": -7.91, "lower_mark_eV": -8.7, "upper_mark_eV": -7.3}}, "states_at_the_fermi_level_per_eV_per_atom": 0.36, "mean_states_per_eV_per_atom_in_ranges_from_the_fermi_level": {"−1.5 to 0 eV": 0.42, "−0.3 to 0 eV": 0.33, "0 to 0.3 eV": 0.32, "0 to 1.5 eV": 0.29}, "shares_at_the_fermi_level_percent": {"Co 3d": 26, "Zn 3d": 2, "the rest": 72}, "states_at_the_fermi_level_per_eV_per_atom_of_its_element": {"Co 3d": 1.2, "Zn 3d": 0.008}}, "ground_state": {"method": "r²SCAN", "program": "our DFT code", "energy_above_hull_meV_per_atom": 53, "magnetic_order": "antiferromagnetic"}, "notes_on_the_results": {"notes": ["Within 1.5 eV of the Fermi level the density of states, per eV and atom and averaged over about 0.1 eV, is highest (0.56) at −1.00 eV. Within 1.5 eV of the Fermi level it is lowest (0.22) at the upper end of that range.", "The rest of the states lies in shells that aren't named, such as most elements' outer s, or in no orbital, as between the atoms. At the Fermi level it is so large that the named shells are a poor description. Most metals' empty p shells aren't projected on, so their neighbours' counts and shares take in part of that weight.", "The remaining notes are on the crystal's structure and ground state.", "Only some starts reach its moments, and DFT often gives such a metal moments that the real one lacks, so this one's may not be real."]}, "run_times": {"this_property": ["Our DFT code, r²SCAN single point with density of states, 2 runs (26 atoms, 1,176-point k-mesh for the density of states, spin-polarised): 3.6 min (192 k-points) and 9.5 min (720 k-points) on 16 vCPUs (AMD EPYC)."]}}